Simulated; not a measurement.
{"formula": "Pd4AuIn", "space_group": "C2/m", "property": "electric field gradients and quadrupole couplings", "method": {"name": "r²SCAN", "program": "our DFT code", "known_error": "These runs use's own PAW data, which differ from the ground state's."}, "notes": ["The gradients are for atoms at rest. Vzz is the tensor's principal value of largest size. A coupling is the size of eQVzz/h, for the isotope's tabulated quadrupole moment Q (Stone, IAEA, INDC(NDS)-0833, 2021). A site's number counts its element's sites in the structure's order.", "Spin–orbit coupling is left out, which can move the gradients at and beside Au and In. In our tests it moved some heavy elements' by next to nothing, and Bi's in Bi₂Se₃ by over half."], "caution": "Some of these results are doubtful; see the notes after them.", "values": {"sites": {"Pd1": {"Vzz_1e21_V_per_m2": -2.87, "asymmetry": 0.08, "isotope": "105Pd", "quadrupole_coupling_size_MHz": 45.8, "highest_NQR_line_MHz": 13.7}, "Pd2": {"Vzz_1e21_V_per_m2": -2.47, "asymmetry": 1.0, "isotope": "105Pd", "quadrupole_coupling_size_MHz": 39.4, "highest_NQR_line_MHz": 10.4}, "Au": {"Vzz_1e21_V_per_m2": 9.92, "asymmetry": 0.29, "Vzz_axis": "along c (towards a neighbouring In)", "isotope": "197Au", "quadrupole_coupling_size_MHz": 131, "highest_NQR_line_MHz": 66.5}, "In": {"Vzz_1e21_V_per_m2": 4.38, "asymmetry": 0.13, "isotope": "115In", "quadrupole_coupling_size_MHz": 81.8, "highest_NQR_line_MHz": 13.6}}}, "structure": {"cell": {"a": 8.897, "b": 3.942, "c": 5.772, "beta": 108.14}, "sites": [["Pd", "4i", 0.3328, 0, 0.1676], ["Pd", "4i", 0.3346, 0, 0.6667], ["Au", "2a", 0, 0, 0], ["In", "2c", 0, 0, 0.5]], "relaxed_in": "r²SCAN", "starting_structure": "a calculated one from the Alexandria database"}, "ground_state": {"method": "r²SCAN", "program": "our DFT code", "energy_above_hull_meV_per_atom": 18, "magnetic_order": "none"}, "notes_on_the_results": {"notes": ["By Löwdin's projections in our DFT code, Au's d orbitals hold 9.69 electrons, and dxy + dx²−y² − (dxz + dyz)/2 − dz² is +0.03, with z along the axis of Vzz. These counts move charge from anions to cations, so they compare only between sites with like neighbours, and to about 0.03 electron. A positive imbalance makes Vzz more positive, but uneven p orbitals, which aren't counted, often outweigh it.", "The gradient at Pd1 and Pd2 is what is left of large parts that cancel. In our repeats of gradients over 0.3 × 10²¹ V/m² that passed our other checks, our DFT code's and VASP's sizes differed by over a quarter at 3 of 36 sites of Pd.", "The gradient at Au is less sure than the known error says. Those of linear gold(I) were 11 to 38% too small, and those of square-planar gold(III) up to 1.9 mm/s off, most of all where the measured one is near zero.", "At Pd1, Pd2 and In, a coarser mesh of k-points may change the gradient by up to a quarter, or by 0.04 × 10²¹ V/m² where it is small.", "Where the asymmetry is near 1, Vzz's sign and axis say little."]}, "run_times": {"this_property": ["Our DFT code, r²SCAN single point with electric field gradients (6 atoms, 4,500 k-points): 30 s on 16 vCPUs (Intel Xeon).", "Our DFT code, r²SCAN single point with electric field gradients on a coarser k-mesh as a check (6 atoms, 1,920 k-points): 76 s on 4 vCPUs (Intel Xeon).", "Our DFT code, r²SCAN single point (6 atoms, 972 k-points): 41 s on 4 vCPUs (AMD EPYC).", "Together these used 16 vCPU-minutes."]}}